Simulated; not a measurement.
{"formula": "Sc3MnC3", "space_group": "Cmcm", "property": "plasma frequency and Fermi velocity", "method": {"name": "r²SCAN", "program": "The DFT code and BoltzTraP2 26.3.1", "known_error": "In our tests on 28 metals, its plasma frequencies missed the measured ones by 13% in the median and were mostly too high, most of all in the magnets Fe and FeSn, at 1.7 and 2.6 times the measured."}, "notes": ["BoltzTraP2 interpolated the bands from 510 irreducible k-points. The sums over the Fermi surface are at 300 K, without spin–orbit coupling. The plasma frequency is Drude's, unscreened. All electrons are taken to have one mean free path λ, which isn't calculated. Correlations that make electrons heavier are left out.", "These are the figures of the magnetic order that is given, and can change much with that order.", "The remaining notes are on the crystal's structure and ground state.", "r²SCAN can give a metal moments that are too large, or that the real one lacks, and can choose the wrong order."], "structure": {"cell": {"a": 8.112, "b": 9.675, "c": 4.7}, "sites": [["Sc", "4c", 0, 0.1085, 0.25], ["Sc", "8g", 0.2191, 0.3806, 0.25], ["Mn", "4c", 0, 0.6924, 0.25], ["C", "4c", 0, 0.8787, 0.25], ["C", "8g", 0.2066, 0.6235, 0.25]], "relaxed_in": "r²SCAN", "starting_structure": "a calculated one, made by putting other elements into a structure from the Materials Project or the Crystallography Open Database and relaxing it with the learned potential PET-OMat"}, "values": {"plasma_frequency_eV": 1.95, "rms_fermi_velocity_1e5_m_per_s": 1.7, "resistivity_times_mean_free_path_1e-16_ohm_m2": 27.0, "lowest_plasma_frequency_eV": 1.62, "highest_plasma_frequency_eV": 2.31, "resistivity_times_mean_free_path_along_best_axis_1e-16_ohm_m2": 20.4, "resistivity_times_mean_free_path_along_worst_axis_1e-16_ohm_m2": 36.0}, "ground_state": {"method": "r²SCAN", "program": "dft", "energy_above_hull_meV_per_atom": 25, "magnetic_order": "antiferromagnetic"}, "notes_on_the_results": {"notes": ["The plasma frequency is 2.31 eV along c, 1.85 along a and 1.62 along b, with a root mean square of 1.95. On their own k-mesh, these sums have 0.66 states per eV and atom at the Fermi level.", "The resistivity times λ is 20.4 × 10⁻¹⁶ Ω m² along c, 29.2 along a and 36.0 along b, with a harmonic mean of 27.0."]}, "run_times": {"this_property": ["r²SCAN single point with band energies, 5 runs (14 atoms, 512 k-points, spin-polarised): from 40 s (bands at 80 k-points) to 71 s (bands at 320 k-points) on 16 vCPUs (AMD EPYC), summing to 4.7 min.", "BoltzTraP2, band interpolation and Boltzmann transport, 3 runs (14 atoms, 12 bands): from 4 s (80 irreducible k-points) to 6 s (510 irreducible k-points) on 4 vCPUs (AMD EPYC), summing to 15 s.", "Together these used 75 vCPU-minutes."]}}